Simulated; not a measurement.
{"formula": "Li2RuO3", "space_group": "C2/m", "property": "relaxed structure and formation energy", "method": {"name": "r²SCAN", "program": "dft", "known_error": "On oxides and halides in our tests, it missed measured formation enthalpies by 0.07 eV per atom and volumes by 1% on average. Its competing phases and elements may have used one too. Put on one zero, their energies agreed within 0.13 meV per atom in nine of ten, but about one magnetic run in fifty ended in another state."}, "notes": ["A learned potential took the relaxation's first steps, and DFT finished it. No distortion of lower symmetry was looked for, except any that an order of spins or orbitals brings, so the crystal may be unstable against one.", "The hull is built from a list of measured and predicted phases of these elements, in the same method. Most of those were relaxed by a learned potential and then loosely by DFT, which in a few left the potential's cell as it was.", "In our tests the cohesive energies of 22 transition metals missed by 0.4 eV per atom on average, and a compound carries its elements' errors in proportion.", "A label such as Li1 counts that element's sites, in the structure's order.", "The formation energy is relative to bcc Li, hcp Ru and O₂ molecules.", "Our list of phases has no other structure of this formula, so none was compared.", "The relaxed crystal is itself among the listed phases, one from the Materials Project.", "Without a U, r²SCAN can turn an insulating oxide or halide with moments into a metal.", "The calculation leaves out spin–orbit coupling, which is strong on Ru, and can change or remove the moments, and with them the order and any gap.", "r²SCAN can give a metal moments that are too large, or that the real one lacks, and can choose the wrong order."], "caution": "Some of these results are doubtful; see the notes after them.", "structure": {"cell": {"a": 5.156, "b": 8.304, "c": 5.193, "beta": 110.02}, "sites": [["Li", "2a", 0, 0, 0], ["Li", "2d", 0, 0.5, 0.5], ["Li", "4g", 0, 0.3327, 0], ["Ru", "4h", 0, 0.1486, 0.5], ["O", "4i", 0.2526, 0, 0.7653], ["O", "8j", 0.2544, 0.1739, 0.2782]], "relaxed_in": "r²SCAN", "before_relaxation": {"source": "a calculated one from the Materials Project", "space_group": "C2/m", "cell": {"a": 5.055, "b": 8.665, "c": 5.11, "beta": 108.97}, "sites": [["Li", "2a", 0, 0, 0], ["Li", "2d", 0, 0.5, 0.5], ["Li", "4g", 0, 0.3388, 0], ["Ru", "4h", 0, 0.1632, 0.5], ["O", "4i", 0.2411, 0, 0.7434], ["O", "8j", 0.2485, 0.1719, 0.2649]]}}, "values": {"formation_energy_eV_per_atom": -1.714, "energy_above_hull_meV_per_atom": 0, "cohesive_energy_eV_per_atom": 4.71, "band_gap_eV": 0.0, "states_at_fermi_level_per_eV_per_atom": 0.02, "unenhanced_sommerfeld_coefficient_mJ_per_K2_per_mol_of_atoms": 0.06, "density_g_per_cm3": 5.18, "volume_Å3_per_atom": 8.7, "magnetic_order": "antiferromagnetic", "kind_of_order_is_decided_in_this_method": false, "net_moment_μB_per_formula_unit": 0.0, "dimensions_of_bonding": 3, "is_polar": false, "nearest_neighbours_Å": {"Ru–O": 1.97, "Li–O": 1.99}, "neighbours": {"Li1": "6 O (2 at 2.07 and 4 at 2.14 Å) [LiO₆ octahedron, angles 85 to 95°]", "Li2": "6 O (4 at 2.00 and 2 at 2.17 Å) [LiO₆ octahedron]", "Li3": "6 O (2 at 1.99, 2 at 2.06 and 2 at 2.22 Å) [LiO₆ octahedron, uneven bonds, angles 84 to 100°]", "Ru": "6 O (2 at 1.97 and 4 at 2.03 Å) and 1 Ru at 2.47 Å [RuO₆ octahedron, angles 81 to 103°]", "O1": "2 Ru at 1.97 Å and 4 Li (2 at 1.99, 1 at 2.07 and 1 at 2.17 Å)", "O2": "4 Li at 2.00 to 2.22 Å and 2 Ru at 2.03 Å"}, "shortest_distances_of_other_pairs_Å": {"Li–Li": 2.76, "Li–Ru": 2.86}, "lowest_mixture_of_other_formulas": [{"formula": "Li3RuO4", "space_group": "P2/c", "share_of_atoms": 0.889, "formation_energy_eV_per_atom": -1.808, "structure_is_from": "the Materials Project"}, {"formula": "RuO2", "space_group": "P4_2/mnm", "share_of_atoms": 0.083, "formation_energy_eV_per_atom": -1.193, "structure_is_from": "the Materials Project"}, {"formula": "Ru", "share_of_atoms": 0.028}], "energy_above_that_mixture_meV_per_atom": -7}, "measured": ["Measured on Li2RuO3 (monoclinic dimerized honeycomb (valence bond crystal), P21/m): band gap 0.11 eV (single crystal, 300 K, infrared reflectance with Tauc-Lorentz fit)."], "notes_on_the_results": {"notes": ["The states at the Fermi level are averaged over about 0.1 eV. Its bands overlap so little that this average may be what gives it most of them, so they and the Sommerfeld coefficient are only rough.", "The magnetic order is undecided, since the lowest states are too close to rank with confidence.", "Any gap is under 0.05 eV, as the valence and conduction bands touch or nearly do. They are at most 0.03 eV apart."]}, "run_times": {"relaxation_and_ground_state": ["r²SCAN single point, 2 runs (12 atoms): 9 s (256 k-points, light settings) and 13 s (100 k-points, spin-polarised) on 4 vCPUs (AMD EPYC).", "r²SCAN single point, 26 runs (spin-polarised): from 4 s (12 atoms, 288 k-points, light settings) to 41 s (48 atoms, 112 k-points) on 16 vCPUs (AMD EPYC), summing to 5.3 min.", "r²SCAN relaxation, 5 runs (spin-polarised): from 13 s (12 atoms, 448 k-points, 7 steps) to 71 s (48 atoms, 48 k-points, 10 steps) on 16 vCPUs (AMD EPYC), summing to 2.6 min.", "r²SCAN single point with band energies, 2 runs (24 atoms, 500 k-points, spin-polarised): 21 s (bands at 20 k-points) and 37 s (bands at 306 k-points) on 16 vCPUs (AMD EPYC).", "Together these used 2.4 vCPU-hours."]}}